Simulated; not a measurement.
{"formula": "Ba3In2O5F2", "space_group": "I4/mmm", "property": "electronic permittivity and Born charges", "method": {"name": "HSE06 perturbation theory, with the ions held, on the structure from r²SCAN", "program": "dft", "known_error": "In our tests of HSE06 on 19 crystals without moments, the electronic permittivity was typically 2% from the measured one, and at worst 35% too low."}, "notes": ["The indices and the reflectance, at normal incidence, hold well below the gap and above the vibrations, and the polarisability is by Clausius and Mossotti's relation. A single permittivity is a mean over directions, and the single index and the reflectance follow from the mean electronic permittivity. The principal indices are listed lowest first, and the birefringence is their spread.", "Tensors have x along a and y in the plane of a and b, and a Born tensor is that of the atom at its site's listed position, with a row for each direction of the field. An element's sites are numbered in the structure's order.", "The structure's stability wasn't tested in HSE06.", "The remaining notes are on the crystal's structure and ground state.", "The gap of an oxide of Zn, Cd, In or tetravalent Sn in r²SCAN is often half the real one."], "values": {"electronic_permittivity": 3.39, "refractive_index": 1.84, "principal_refractive_indices": [1.789, 1.867, 1.867], "birefringence": 0.078, "reflectance_below_the_gap": 0.088, "electronic_polarisability_Å3_per_formula_unit": 21.2, "electronic_permittivity_tensor": [[3.49, 0, 0], [0, 3.49, 0], [0, 0, 3.2]], "born_charges_e": [{"site": "Ba1", "mean": 2.6, "tensor": [[2.76, 0, 0], [0, 2.76, 0], [0, 0, 2.3]]}, {"site": "Ba2", "mean": 2.66, "tensor": [[2.52, 0, 0], [0, 2.52, 0], [0, 0, 2.94]]}, {"site": "In", "mean": 3.17, "tensor": [[3.47, 0, 0], [0, 3.47, 0], [0, 0, 2.56]]}, {"site": "O1", "mean": -2.19, "tensor": [[-2.03, 0, 0], [0, -2.03, 0], [0, 0, -2.49]]}, {"site": "O2", "mean": -2.28, "tensor": [[-2.85, 0, 0], [0, -2.29, 0], [0, 0, -1.69]]}, {"site": "F", "mean": -1.48, "tensor": [[-1.22, 0, 0], [0, -1.22, 0], [0, 0, -2.01]]}]}, "structure": {"cell": {"a": 4.2, "c": 22.729}, "sites": [["Ba", "2a", 0, 0, 0], ["Ba", "4e", 0, 0, 0.1765], ["In", "4e", 0, 0, 0.4082], ["O", "2b", 0, 0, 0.5], ["O", "8g", 0, 0.5, 0.1039], ["F", "4e", 0, 0, 0.296]], "relaxed_in": "r²SCAN", "starting_structure": "a calculated one from the Materials Project"}, "ground_state": {"method": "r²SCAN", "program": "dft", "energy_above_hull_meV_per_atom": 10, "magnetic_order": "none"}, "run_times": {"this_property": ["HSE06 single point (12 atoms, 25 k-points): 7 s on 16 vCPUs (AMD EPYC).", "HSE06 DFPT permittivity and Born charges with their ground state (12 atoms, 25 k-points): 3.1 min on 16 vCPUs (AMD EPYC).", "Together these used 52 vCPU-minutes."]}}